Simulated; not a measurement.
{"formula": "BaHoAgSe3", "space_group": "Cmcm", "property": "Bader charges", "method": {"name": "r²SCAN+rVV10, with Bader's analysis of the density", "program": "our DFT code", "known_error": "In our tests on ten compounds of lanthanides with 4f in the core, our DFT code's charge on the lanthanide was 0.03 to 0.08 e higher than VASP's, and no other element's differed by more."}, "notes": ["Sites are numbered by element in the order of the structure's list, and are given only where an element's atoms differ by 0.05 e or more.", "A Bader charge is not an oxidation state: in a salt it's usually smaller, and in an alloy it also counts how the atoms share the space.", "Our own script averages the atoms' charges, and gives any maximum of the density on a bond between two like atoms of a non-metal or metalloid to those atoms.", "The remaining notes are on the crystal's structure and ground state.", "Ho is calculated as trivalent, with its 4f electrons held in the core, so their moment and levels are left out. Its PAW file is pslibrary's, regenerated with an added f projector that was set by agreement with VASP.", "r²SCAN+rVV10 puts Cu's and Ag's filled d levels too high, so such a compound's gap is typically 0.6 to 1.1 eV too narrow, and can close."], "values": {"mean_charges_e": {"Ag": 0.12, "Ba": 1.46, "Ho": 1.89, "Se": -1.16}, "charges_of_unlike_sites_e": {"Se1": -1.11, "Se2": -1.18}, "mean_basin_volumes_Å3": {"Ag": 19.9, "Ba": 26.7, "Ho": 16.0, "Se": 31.9}}, "structure": {"cell": {"a": 4.234, "b": 14.089, "c": 10.624}, "sites": [["Ag", "4c", 0, 0.468, 0.25], ["Ba", "4c", 0, 0.7505, 0.25], ["Ho", "4a", 0, 0, 0], ["Se", "4c", 0, 0.0784, 0.25], ["Se", "8f", 0, 0.3637, 0.0481]], "relaxed_in": "r²SCAN+rVV10", "starting_structure": "a calculated one, made by putting other elements into a structure from the Materials Project or the Crystallography Open Database and relaxing it with the learned potential PET-OMat"}, "ground_state": {"method": "r²SCAN+rVV10", "program": "our DFT code", "energy_above_hull_meV_per_atom": 0, "magnetic_order_without_4f_moments": "none"}, "run_times": {"this_property": ["Our DFT code, r²SCAN+rVV10 single point with Bader charges (12 atoms, 144 k-points): 59 s on 4 vCPUs (Intel Xeon)."]}}